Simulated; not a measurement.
{"formula": "Zn3Al2Te6", "space_group": "R3", "property": "dielectric response", "method": {"name": "r²SCAN perturbation theory for the field, and r²SCAN+rVV10 finite displacements for the vibrations, at 0 K", "program": "dft", "known_error": "In our tests against measurements, in r²SCAN, electronic permittivities of main-group and closed-shell compounds were typically 4% too high (65 crystals), and static ones under 20 were 4% off (85, mostly measured at room temperature)."}, "notes": ["The indices and the reflectance, at normal incidence, hold well below the gap and above the vibrations, and the polarisability is by Clausius and Mossotti's relation. A single permittivity is a mean over directions, and the single index and the reflectance follow from the mean electronic permittivity. The principal indices are listed lowest first, and the birefringence is their spread.", "Tensors have x along a and y in the plane of a and b, and a Born tensor is that of the atom at its site's listed position, with a row for each direction of the field. An element's sites are numbered in the structure's order.", "The listed frequencies are harmonic, at Γ and transverse, with each degenerate set given once. Stability away from Γ wasn't calculated.", "The static permittivity is for a cell that keeps its shape, so it leaves out any part from a piezoelectric strain.", "The values leave out spin–orbit coupling.", "The remaining notes are on the crystal's structure and ground state.", "The gap in r²SCAN+rVV10 is typically 20 to 30% too narrow, by our tests.", "With spin–orbit coupling a gap in r²SCAN+rVV10 is usually too narrow, so it needn't be nearer the real one than the gap without."], "structure": {"cell": {"a": 7.369, "c": 20.896}, "sites": [["Zn", "9b", 0.0055, 0.3155, 0], ["Al", "3a", 0, 0, 0.1639], ["Al", "3a", 0, 0, 0.4994], ["Te", "3a", 0, 0, 0.2908], ["Te", "3a", 0, 0, 0.6264], ["Te", "3a", 0, 0, 0.9464], ["Te", "9b", 0.0126, 0.3449, 0.4595]], "relaxed_in": "r²SCAN+rVV10", "starting_structure": "a calculated one, made by putting other elements into a structure from the Materials Project or the Crystallography Open Database and relaxing it with the learned potential PET-OMat"}, "values": {"static_permittivity": 9.88, "electronic_permittivity": 7.38, "ionic_permittivity": 2.5, "refractive_index": 2.72, "principal_refractive_indices": [2.702, 2.702, 2.744], "birefringence": 0.042, "reflectance_below_the_gap": 0.213, "electronic_polarisability_Å3_per_formula_unit": 53.2, "static_permittivity_tensor": [[9.66, 0, 0], [0, 9.66, 0], [0, 0, 10.3]], "electronic_permittivity_tensor": [[7.3, 0, 0], [0, 7.3, 0], [0, 0, 7.53]], "born_charges_e": [{"site": "Zn", "mean": 1.95, "tensor": [[1.96, -0.03, 0.24], [-0.03, 1.92, 0.05], [0.17, -0.2, 1.97]]}, {"site": "Al1", "mean": 2.39, "tensor": [[2.29, 0.48, 0], [-0.48, 2.29, 0], [0, 0, 2.6]]}, {"site": "Al2", "mean": 2.4, "tensor": [[2.31, -0.49, 0], [0.49, 2.31, 0], [0, 0, 2.59]]}, {"site": "Te1", "mean": -1.96, "tensor": [[-1.84, -0.01, 0], [0.01, -1.84, 0], [0, 0, -2.19]]}, {"site": "Te2", "mean": -2.02, "tensor": [[-1.94, 0.03, 0], [-0.03, -1.94, 0], [0, 0, -2.18]]}, {"site": "Te3", "mean": -1.68, "tensor": [[-1.95, -0.04, 0], [0.04, -1.95, 0], [0, 0, -1.13]]}, {"site": "Te4", "mean": -1.66, "tensor": [[-1.86, 0.54, 0.1], [0.53, -1.26, 0.37], [0.22, 0.42, -1.87]]}], "infrared_active_frequencies_cm-1": [44, 56, 62, 69, 75, 92, 100, 131, 140, 142, 147, 153, 166, 170, 207, 207, 287, 296, 306, 318], "permittivity_that_each_adds": [0.02, 0.12, 0.06, 0.0, 0.05, 0.01, 0.04, 0.03, 0.09, 0.0, 0.07, 0.46, 0.28, 0.17, 0.1, 0.16, 0.0, 0.52, 0.28, 0.05], "other_optical_frequencies_cm-1": [], "highest_polar_longitudinal_frequency_cm-1": 324}, "ground_state": {"method": "r²SCAN+rVV10", "program": "dft", "energy_above_hull_meV_per_atom": 19, "magnetic_order": "none"}, "notes_on_the_results": {"notes": ["Of the 2.50 that the ions add to the mean permittivity, 0.52 comes from the vibration at 296 cm⁻¹ (kinetic energy 85% Al and 15% Te), 0.46 from that at 153 cm⁻¹ (51% Te and 49% Zn) and 0.28 from that at 166 cm⁻¹ (73% Zn and 27% Te). The lowest vibration that adds 0.1 or more is at 56 cm⁻¹ (64% Te and 35% Zn), and adds 0.12. The polar vibrations' mean frequency, weighted by what each adds and taken over inverse squares, is 139 cm⁻¹. That leaves out those under 56 cm⁻¹, which together add only 0.02.", "The lowest optical vibration's kinetic energy is 76% Te and 18% Zn, and the highest one's 91% Al."]}, "run_times": {"this_property": ["r²SCAN+rVV10 finite-difference Γ-point phonons with their ground state (11 atoms, 4×4×4 k-mesh): 1.8 min on 16 vCPUs (AMD EPYC).", "r²SCAN DFPT permittivity and Born charges with their ground state (11 atoms, 4×4×4 k-mesh, further k-points of its own for the field's response): 49 s on 16 vCPUs (AMD EPYC).", "Together these used 41 vCPU-minutes."]}}